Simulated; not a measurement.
{"formula": "RbLuBeF6", "space_group": "P2_1/m", "property": "relaxed structure and formation energy", "method": {"name": "r²SCAN", "program": "dft", "known_error": "On oxides and halides in our tests, it missed measured formation enthalpies by 0.07 eV per atom and volumes by 1% on average. Its competing phases and elements may have used any of our builds. Put on one zero, their energies agreed within 0.13 meV per atom in nine of ten, but about one magnetic run in fifty ended in another state."}, "notes": ["A learned potential took the relaxation's first steps, and DFT finished it. No distortion of lower symmetry was looked for, except any that an order of spins or orbitals brings, so the crystal may be unstable against one.", "The hull is built from a list of measured and predicted phases of these elements, in the same method. Most of those were relaxed by a learned potential and then loosely by DFT, which in a few left the potential's cell as it was.", "A label such as F1 counts that element's sites, in the structure's order.", "The formation energy is relative to bcc Rb, hcp Lu (ferromagnetic in r²SCAN, unlike the real metal; the moments lower that metal by about 25 meV per Lu atom), hcp Be and F₂ molecules.", "Our list of phases has no other structure of this formula, so none was compared.", "The relaxed crystal is itself among the listed phases, one from the Materials Project.", "r²SCAN puts Lu's filled 4f levels above fluorine's 2p band, so a fluoride's gap can be too narrow in r²SCAN. In our tests two Lu fluorides' gaps lay 1.2 to 1.3 eV under those with Y in place of Lu, against 0.2 to 0.3 in HSE06.", "The gap of a halide in r²SCAN is typically 25 to 35% too narrow, by our tests."], "structure": {"cell": {"a": 6.404, "b": 5.753, "c": 7.11, "beta": 113.95}, "sites": [["Rb", "2e", 0.083, 0.25, 0.216], ["Lu", "2e", 0.3927, 0.25, 0.8224], ["Be", "2e", 0.7683, 0.25, 0.5358], ["F", "2e", 0.573, 0.25, 0.6083], ["F", "2e", 0.9999, 0.25, 0.7288], ["F", "4f", 0.2428, 0.5329, 0.5974], ["F", "4f", 0.3237, 0.5012, 0.0291]], "relaxed_in": "r²SCAN", "before_relaxation": {"source": "a calculated one from the Materials Project", "space_group": "P2_1/m", "cell": {"a": 6.5, "b": 5.78, "c": 7.092, "beta": 113.72}, "sites": [["Rb", "2e", 0.0762, 0.25, 0.2083], ["Lu", "2e", 0.3923, 0.25, 0.8218], ["Be", "2e", 0.7645, 0.25, 0.5354], ["F", "2e", 0.5659, 0.25, 0.6013], ["F", "2e", 0.9952, 0.25, 0.7333], ["F", "4f", 0.2408, 0.5305, 0.5988], ["F", "4f", 0.3296, 0.5005, 0.0325]]}}, "values": {"formation_energy_eV_per_atom": -3.858, "energy_above_hull_meV_per_atom": 0, "cohesive_energy_eV_per_atom": 5.43, "band_gap_eV": 7.89, "gap_is_direct": false, "least_direct_gap_eV": 7.93, "density_g_per_cm3": 5.32, "volume_Å3_per_atom": 13.3, "magnetic_order": "none", "dimensions_of_bonding": 3, "is_polar": false, "nearest_neighbours_Å": {"Be–F": 1.53, "Lu–F": 2.21, "Rb–F": 2.81}, "neighbours": {"Rb": "12 F at 2.81 to 3.28 Å [2 more F at 3.53 Å]", "Lu": "8 F at 2.21 to 2.33 Å", "Be": "4 F (1 at 1.53, 2 at 1.55 and 1 at 1.56 Å) [BeF₄ tetrahedron]", "F1": "1 Be at 1.53 Å, 1 Lu at 2.25 Å and 1 Rb at 3.24 Å", "F2": "1 Be at 1.56 Å, 1 Lu at 2.33 Å and 3 Rb (2 at 2.98 and 1 at 3.28 Å)", "F3": "1 Be at 1.55 Å, 1 Lu at 2.21 Å and 2 Rb at 2.97 and 3.15 Å", "F4": "2 Lu at 2.21 and 2.23 Å (113° apart) and 2 Rb at 2.81 and 2.86 Å"}, "shortest_distances_of_other_pairs_Å": {"Rb–Be": 3.31, "Lu–Be": 3.68, "Lu–Lu": 3.7, "Rb–Lu": 3.95}, "lowest_mixture_of_other_formulas": [{"formula": "RbLu3F10", "space_group": "Fm-3m", "share_of_atoms": 0.518, "formation_energy_eV_per_atom": -4.235, "structure_is_by_analogy": true}, {"formula": "RbBe2F5", "space_group": "P1", "share_of_atoms": 0.296, "formation_energy_eV_per_atom": -3.434, "structure_is_from": "the Materials Project"}, {"formula": "RbBeF3", "space_group": "Pnma", "share_of_atoms": 0.185, "formation_energy_eV_per_atom": -3.378, "structure_is_by_analogy": true}], "energy_above_that_mixture_meV_per_atom": -19}, "notes_on_the_results": {"notes": ["Through its 8 F, Lu shares edges with 2 Lu, and corners with 4 Be. Through its 4 F, Be shares corners with 4 Lu. That count leaves out Rb.", "No moments survive from a start with parallel spins.", "The band gap is indirect, from the zone-boundary point k = (0, 0, 0.5) to Γ. The least direct gap lies at Γ. Here k is in the reciprocal axes of the conventional cell."]}, "run_times": {"relaxation_and_ground_state": ["r²SCAN single point (18 atoms, 36 k-points, spin-polarised): 12 s on 4 vCPUs (AMD EPYC).", "r²SCAN single point (18 atoms, 160 k-points): 7 s on 16 vCPUs (AMD EPYC).", "r²SCAN relaxation (18 atoms, 36 k-points, 5 steps): 10 s on 16 vCPUs (AMD EPYC).", "r²SCAN single point with band energies (18 atoms, 36 k-points, bands at 114 k-points): 12 s on 16 vCPUs (Intel Xeon).", "r²SCAN single point with band energies, 2 runs (18 atoms, 36 k-points): 10 s (bands at 20 k-points) and 10 s (bands at 10 k-points) on 4 vCPUs (AMD EPYC).", "Together these used 9.9 vCPU-minutes."]}}